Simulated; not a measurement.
{"formula": "HgCdTe2", "space_group": "P3m1", "property": "refractive index and optical absorption", "method": {"name": "r²SCAN with spin–orbit coupling, by independent particles, with the shift that would give HSE06's gap without the coupling, and without excitons, local fields or phonons", "program": "dft"}, "notes": ["Optical spectrum by independent particles, in the DFT code with r²SCAN and spin–orbit coupling, on the structure that r²SCAN+rVV10 relaxed, without excitons, local fields or phonons. Each transition is smeared by 0.1 eV, which limits how well an onset is placed.", "The remaining notes are on the crystal's structure and ground state.", "With spin–orbit coupling a gap in r²SCAN+rVV10 is usually too narrow, so it needn't be nearer the real one than the gap without."], "caution": "Some of these results are doubtful; see the notes after them.", "structure": {"cell": {"a": 4.606, "c": 7.556}, "sites": [["Hg", "1a", 0, 0, 0], ["Cd", "1b", "1/3", "2/3", 0.4985], ["Te", "1a", 0, 0, 0.3747], ["Te", "1b", "1/3", "2/3", 0.8731]], "relaxed_in": "r²SCAN+rVV10", "starting_structure": "a calculated one from the Open Quantum Materials Database"}, "values": {"refractive_index_at_589_nm": null, "onset_of_direct_absorption_at_1_per_μm_eV": null}, "ground_state": {"method": "r²SCAN+rVV10", "program": "dft", "energy_above_hull_meV_per_atom": 9, "magnetic_order": "none"}, "notes_on_the_results": {"notes": ["Since the unshifted direct gap with the coupling is so narrow, none of the figures in these notes is given as a value.", "Every transition is moved up by 0.37 eV, which without the coupling would make the least direct gap 0.61 eV, as in HSE06. The coupling narrows r²SCAN's least direct gap by 0.21 eV, to 0.03 eV, which the shift makes 0.40 eV. It narrows r²SCAN's band gap by 0.21 eV, and the same change turns the 0.61 eV in HSE06 into 0.40 eV.", "Averaged over polarisations, absorption reaches 1 per μm (10⁴ cm⁻¹) at 0.40 eV, which is at the band gap of 0.40 eV, and 10 per μm at 0.40 eV. At 589 nm (2.10 eV) it is 11 per μm.", "The polarisations' onsets lie close together: their spread, from where one reaches 1 per μm to where all do, is 0.04 eV.", "Up to 7 eV, the mean ε₂ has peaks of 11 at 3.8 eV and 9.2 at 5.7 eV.", "With the ions held, the mean permittivity is 19.62 in the static limit, for a long-wave index of 4.43 and a birefringence of 1.767. At 589 nm the mean refractive index is 3.11 (3.07 across c and 3.19 along c), with a birefringence of 0.118. That photon's energy lies above the direct gap, so the index there is the real part of a complex one, and can change fast with the wavelength. The mean index rises by 0.1407 from 656 to 486 nm, for an Abbe number of 15.0, which doesn't count, since the crystal absorbs at or near those wavelengths.", "Sunlight (AM1.5G) offers 67.0 mA/cm² above the band gap of 0.40 eV, of which a film 500 nm thick on a mirror, with no reflection at its front, absorbs 66.4. With only the radiative loss of a perfect absorber with that gap, the film's efficiency would be 9.5%.", "Without the coupling, by the same functional and shift, absorption would reach 1 per μm at 0.61 eV, which is at its band gap of 0.61 eV; the spread between polarisations would be 0.11 eV; at 589 nm the absorption would be 11 per μm and the index 3.17; the film's efficiency would be 18.7%.", "The shift exceeds the unshifted direct gap with the coupling, so the strength of the absorption near the edge is uncertain. The coupling could be strong enough here to have inverted the bands, which this crystal's symmetry wouldn't show. If it has, this isn't an ordinary insulator's spectrum. With the coupling the unshifted direct gap is under 0.15 eV. In this sum one k-point at so narrow a gap stands for its whole cell of the mesh, or is missed, so the absorption near the edge and the permittivity can be out several times over.", "The remaining notes are on the crystal's structure and ground state.", "In r²SCAN+rVV10, a gap as narrow as this crystal's is often half the real one, or less."], "on_the_method": {"known_error": "Our tests don't cover a spectrum that fails its checks."}}, "run_times": {"this_property": ["r²SCAN single point, 2 runs (4 atoms): 4 s (75 k-points) and 8 s (320 k-points) on 4 vCPUs (AMD EPYC).", "r²SCAN single point with band energies, 3 runs (4 atoms, 196 k-points): from 7 s (bands at 7 k-points) to 11 s (bands at 117 k-points) on 4 vCPUs (AMD EPYC), summing to 25 s.", "HSE06 single point (4 atoms, 144 k-points): 12 s on 16 vCPUs (AMD EPYC).", "HSE06 single point with band energies (4 atoms, 144 k-points, bands at 4 k-points): 28 s on 16 vCPUs (AMD EPYC).", "r²SCAN+SOC single point with band energies (4 atoms, 144 k-points, with a search for the band edges over many further k-points): 9 s on 16 vCPUs (AMD EPYC).", "r²SCAN+SOC ground state and band symmetries (4 atoms, 144 k-points): 14 s on 16 vCPUs (AMD EPYC).", "r²SCAN+SOC single point with independent-particle optics (4 atoms, 240 k-points, 15,360-point k-mesh for the optics, 50 empty bands): 31 min on 16 vCPUs (AMD EPYC).", "r²SCAN single point with independent-particle optics (4 atoms, 240 k-points, 15,360-point k-mesh for the optics, 25 empty bands): 2.5 min on 16 vCPUs (AMD EPYC).", "r²SCAN single point with independent-particle optics (4 atoms, 288 k-points, 25 empty bands): 1.9 min on 4 vCPUs (AMD EPYC).", "Together these used 9.5 vCPU-hours."]}}